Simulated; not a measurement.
{"material": "amorphous SiO₂/largely crystalline HfO₂ with an oxide layer of 50% Be and 50% In", "family": "dipole layers between amorphous silica and largely crystalline hafnia", "design": {"dopant": "Be", "codopant": "In", "share": 50}, "added_cations_1e14_per_cm2": {"Be": 3.63, "In": 3.63}, "method": "Learned potentials made this structure. NEP89 quenched the two films, and PET-MAD relaxed them, and then, with every mass set to 25 u, melted the middle of the stack at 5000 K, held it at 3200 K for 4.5 ps, cooled it to 1400 K in 9 ps and then to 100 K, and relaxed it. r²SCAN at 500 eV (PAW, Γ point, dipole correction) then relaxed it for up to 12 steps, towards 0.12 eV/Å. Atoms tagged 0 stayed where the potentials put them, and those tagged 2 moved as one body. The undoped stacks' and crystalline oxides' values were calculated beforehand in the DFT code, with the same PAW files. A threshold shift is the vacuum step of a blank, which is the same stack with a layer of HfO₂, less this stack's.", "check_against_measurements": "This method missed its check: for six elements, differences between mean shifts were 0.32 V off, where 0.25 was allowed and predicting no change gives 0.44. That supports a large change's direction, and not its size. The other quantities are unchecked. No measured shift was compared for Be. No measured shift was compared for In.", "limits": "There is no silicon channel, gate metal or fixed charge, and the layer was put at the interface by hand. The potentials have no explicit long-range electrostatics. PET-MAD's energies favour large dipoles more than r²SCAN's do, so it probably exaggerates differences between layers. The slab's free faces can set its gap. The melt's height is fixed by an assumed volume for each oxide, which the added thickness mostly repeats.", "note": "This is one small glass. Its step scatters from glass to glass by 0.6 to 1.2 V, depending on the layer, so only the mean of many is a prediction. A state's shares are as the DFT code divides it among the atoms, and another division would give other shares.", "zero_of_the_shifts": "The blank only adds HfO₂ to HfO₂, which should shift nothing, yet its vacuum step lies 0.26 ± 0.05 V from that of the stack with no layer, for an unknown cause. So the zero of these shifts is unsure by about that much, and those from the blank were mostly more negative than the measured ones. This layer's mean shift is negative from the blank and positive from the stack with no layer, so the calculation doesn't show which way it moves a threshold.", "threshold_shift_of_all_cells_V": {"mean": -0.078, "standard_error": 0.077, "cells": 125, "mean_from_the_stack_with_no_layer": 0.182}, "r2SCAN": {"vacuum_step_hafnia_less_silica_eV": -1.404, "slab_gap_eV": 3.497, "highest_filled_state_shares": {"O": 0.95, "Si": 0.0, "Hf": 0.04, "In": 0.01, "Be": 0.0}, "lowest_empty_state_shares": {"O": 0.51, "Si": 0.03, "Hf": 0.06, "In": 0.38, "Be": 0.02}, "threshold_shift_V": 0.857, "largest_force_left_eV_per_angstrom": 0.113, "dopants": {"Be": {"effective_coordination_number": 3.65, "oxygen_bond_angstrom": 1.631, "share_of_its_oxygens_on_Si": 0.64, "share_of_its_oxygens_on_Hf": 0.5}, "In": {"effective_coordination_number": 4.38, "oxygen_bond_angstrom": 2.119, "share_of_its_oxygens_on_Si": 0.39, "share_of_its_oxygens_on_Hf": 0.61}}, "Si_O_Si_bridges": 38, "oxygens_on_one_Si": 20, "O_O_bonds": 0}, "structure_from_the_learned_potentials": {"cell_angstrom": [10.5, 10.5, 28.0], "elements": "O O Si Si O O O O O Si O O O Si Si Si O O Si O Si O O Si O Si O Si O O O O O O O Si Si O Si O Si Si Si O O O Si Si O Si O O O O Si O O Si O O O O O O Si O O O O O Si O Hf O O O O Hf Hf Hf O O O O O Hf O Hf O Hf O O O O Hf Hf O O Hf O O O Hf Hf Hf O O O O Hf O O Hf O O Hf Hf O O O O O O O O Hf O Hf O O O O Hf O O O Hf Hf O Hf O O Hf O In O Be O In Be Be O O In O O In O Be O O O", "tags": "010111000101001111101011001110110110000000100001010000011011101101010011221212221111212121112222121211121222112221121122122111121112122122211212111111111111111111", "positions_angstrom": [[4.548, 9.423, 6.148], [9.9, 3.565, 9.149], [1.286, 8.733, 8.758], [0.585, 2.534, 9.646], [5.998, 3.776, 12.582], [3.737, 1.304, 10.836], [8.358, 1.677, 8.319], [8.595, 7.397, 7.612], [8.01, 4.345, 7.424], [4.064, 6.537, 10.128], [7.079, 8.586, 5.659], [0.056, 1.63, 10.86], [4.397, 6.359, 8.536], [4.321, 5.8, 7.039], [7.667, 7.15, 17.962], [6.827, 5.157, 15.802], [8.77, 8.832, 9.746], [0.068, 4.985, 11.47], [1.119, 8.836, 15.654], [0.946, 1.65, 8.301], [9.349, 7.468, 9.049], [2.76, 8.645, 8.07], [5.93, 1.197, 9.546], [6.054, 4.369, 11.034], [8.089, 6.135, 5.433], [7.242, 4.876, 6.079], [7.78, 4.091, 14.953], [4.505, 2.022, 9.608], [4.306, 7.473, 14.098], [6.336, 0.711, 5.177], [8.314, 5.664, 12.759], [2.587, 5.905, 10.415], [6.229, 2.314, 7.216], [7.303, 8.539, 14.773], [2.517, 4.634, 12.639], [0.662, 1.818, 6.69], [0.393, 9.435, 6.083], [3.767, 2.085, 8.151], [6.037, 2.273, 5.618], [2.039, 2.406, 6.114], [8.977, 3.139, 7.888], [6.831, 1.205, 8.217], [9.626, 1.202, 12.113], [0.237, 0.528, 5.784], [6.647, 10.227, 7.596], [4.456, 2.57, 5.478], [3.451, 2.866, 6.733], [8.478, 9.123, 11.318], [1.895, 8.942, 5.641], [1.729, 4.776, 11.242], [9.952, 2.892, 6.605], [6.951, 3.549, 5.107], [3.434, 4.455, 7.015], [9.718, 8.455, 5.49], [8.378, 7.651, 6.025], [5.065, 3.472, 10.11], [1.78, 3.462, 10.236], [3.227, 8.516, 6.496], [8.456, 0.229, 11.516], [2.486, 8.065, 16.062], [4.823, 10.187, 12.473], [3.613, 6.975, 6.169], [7.664, 4.294, 10.734], [5.312, 5.819, 10.976], [6.135, 9.835, 6.098], [8.856, 6.34, 10.075], [0.512, 7.299, 8.934], [0.209, 8.297, 14.425], [0.296, 9.447, 7.696], [5.799, 5.492, 6.473], [8.952, 5.248, 11.248], [1.515, 9.594, 10.064], [1.461, 0.002, 21.363], [5.296, 8.756, 20.884], [1.227, 10.45, 19.245], [0.093, 0.006, 22.836], [0.802, 5.14, 17.221], [9.298, 1.751, 22.464], [1.461, 7.002, 21.362], [9.298, 8.75, 22.466], [7.172, 8.471, 12.049], [1.989, 2.026, 17.252], [4.835, 1.136, 17.079], [7.493, 8.734, 17.765], [5.341, 7.005, 22.842], [5.755, 8.79, 13.572], [8.153, 0.001, 22.892], [5.282, 4.873, 18.755], [2.573, 1.752, 21.08], [10.223, 5.049, 18.767], [1.239, 3.578, 19.276], [5.891, 4.54, 16.911], [0.094, 7.005, 22.837], [8.153, 3.502, 22.89], [4.046, 8.75, 22.467], [6.71, 7.002, 21.368], [3.747, 1.959, 14.018], [0.046, 5.258, 20.879], [3.113, 9.688, 11.264], [7.821, 1.752, 21.08], [6.585, 6.55, 19.037], [3.993, 3.223, 18.722], [8.154, 2.084, 14.823], [1.461, 3.502, 21.363], [5.67, 9.612, 17.213], [8.152, 7.001, 22.893], [5.342, 0.004, 22.841], [7.822, 5.253, 21.079], [2.033, 9.171, 12.698], [4.378, 1.24, 18.984], [7.824, 8.751, 21.08], [5.342, 3.504, 22.842], [4.045, 5.251, 22.468], [9.896, 1.504, 15.504], [3.957, 9.747, 18.496], [4.046, 1.751, 22.469], [7.769, 1.825, 18.487], [6.079, 5.626, 14.423], [0.047, 8.756, 20.88], [5.295, 5.257, 20.885], [1.251, 7.377, 19.194], [0.093, 3.503, 22.835], [2.901, 3.503, 22.89], [1.523, 10.396, 15.294], [6.617, 1.154, 13.909], [0.468, 1.732, 18.592], [6.668, 3.39, 19.299], [6.71, 0.001, 21.369], [4.73, 9.68, 15.316], [4.848, 7.815, 16.953], [9.358, 3.217, 18.453], [2.901, 0.002, 22.891], [5.119, 1.659, 12.78], [0.046, 1.757, 20.878], [2.574, 8.752, 21.076], [6.32, 0.412, 19.084], [9.297, 5.252, 22.465], [6.71, 3.502, 21.368], [5.295, 1.757, 20.884], [2.536, 4.124, 17.386], [9.161, 6.948, 18.673], [2.9, 7.002, 22.89], [10.189, 8.954, 18.812], [2.573, 5.252, 21.078], [8.768, 7.558, 13.783], [3.51, 5.726, 18.324], [0.511, 9.177, 12.959], [0.024, 0.295, 13.168], [3.853, 5.422, 13.993], [4.022, 8.158, 15.55], [7.094, 4.736, 13.504], [9.308, 0.437, 18.659], [9.748, 8.476, 12.152], [3.048, 7.795, 18.18], [3.23, 4.453, 15.648], [7.397, 1.621, 16.66], [3.29, 0.962, 15.706], [7.764, 6.271, 16.564], [0.307, 0.703, 14.651], [0.199, 8.856, 16.976], [4.059, 8.061, 10.638], [8.979, 2.398, 12.946]]}, "structure_after_r2SCAN": {"cell_angstrom": [10.5, 10.5, 28.0], "elements": "O O Si Si O O O O O Si O O O Si Si Si O O Si O Si O O Si O Si O Si O O O O O O O Si Si O Si O Si Si Si O O O Si Si O Si O O O O Si O O Si O O O O O O Si O O O O O Si O Hf O O O O Hf Hf Hf O O O O O Hf O Hf O Hf O O O O Hf Hf O O Hf O O O Hf Hf Hf O O O O Hf O O Hf O O Hf Hf O O O O O O O O Hf O Hf O O O O Hf O O O Hf Hf O Hf O O Hf O In O Be O In Be Be O O In O O In O Be O O O", "tags": "010111000101001111101011001110110110000000100001010000011011101101010011221212221111212121112222121211121222112221121122122111121112122122211212111111111111111111", "positions_angstrom": [[4.548, 9.423, 6.148], [9.885, 3.526, 9.174], [1.286, 8.733, 8.758], [0.588, 2.504, 9.652], [6.06, 3.628, 12.393], [3.773, 1.336, 10.817], [8.358, 1.677, 8.319], [8.595, 7.397, 7.612], [8.01, 4.345, 7.424], [4.067, 6.524, 10.12], [7.079, 8.586, 5.659], [0.144, 1.613, 10.926], [4.397, 6.359, 8.536], [4.321, 5.8, 7.039], [7.533, 6.859, 17.768], [6.722, 4.913, 15.605], [8.804, 8.886, 9.672], [0.063, 4.97, 11.375], [1.114, 8.542, 15.495], [0.946, 1.65, 8.301], [9.356, 7.491, 9.031], [2.76, 8.645, 8.07], [5.946, 1.218, 9.56], [6.066, 4.353, 10.91], [8.089, 6.135, 5.433], [7.242, 4.876, 6.079], [7.706, 3.825, 14.837], [4.518, 2.052, 9.577], [4.283, 7.289, 13.948], [6.336, 0.711, 5.177], [8.317, 5.535, 12.676], [2.586, 5.906, 10.395], [6.229, 2.314, 7.216], [7.269, 8.373, 14.613], [2.461, 4.539, 12.565], [0.662, 1.818, 6.69], [0.393, 9.435, 6.083], [3.767, 2.085, 8.151], [6.037, 2.273, 5.618], [2.039, 2.406, 6.114], [8.977, 3.139, 7.888], [6.831, 1.205, 8.217], [9.697, 1.138, 12.154], [0.237, 0.528, 5.784], [6.647, 10.227, 7.596], [4.456, 2.57, 5.478], [3.451, 2.866, 6.733], [8.501, 9.129, 11.243], [1.895, 8.942, 5.641], [1.717, 4.752, 11.168], [9.952, 2.892, 6.605], [6.951, 3.549, 5.107], [3.434, 4.455, 7.015], [9.718, 8.455, 5.49], [8.378, 7.651, 6.025], [5.07, 3.537, 9.934], [1.797, 3.453, 10.158], [3.227, 8.516, 6.496], [8.511, 0.233, 11.494], [2.48, 7.786, 15.89], [4.906, 10.1, 12.356], [3.613, 6.975, 6.169], [7.67, 4.286, 10.578], [5.308, 5.796, 10.979], [6.135, 9.835, 6.098], [8.834, 6.387, 10.066], [0.512, 7.299, 8.934], [0.292, 8.037, 14.192], [0.296, 9.447, 7.696], [5.799, 5.492, 6.473], [8.953, 5.214, 11.147], [1.522, 9.619, 10.045], [1.199, -0.347, 21.026], [5.034, 8.407, 20.547], [0.987, 10.151, 18.857], [-0.169, -0.343, 22.499], [0.568, 4.81, 16.896], [9.036, 1.403, 22.127], [1.199, 6.653, 21.025], [9.036, 8.401, 22.129], [7.194, 8.426, 11.904], [2.086, 1.719, 17.022], [4.852, 0.995, 16.862], [7.522, 8.457, 17.603], [5.079, 6.656, 22.505], [5.728, 8.592, 13.394], [7.891, -0.347, 22.555], [5.086, 4.602, 18.457], [2.311, 1.403, 20.743], [9.975, 4.652, 18.428], [0.959, 3.185, 18.892], [5.734, 4.253, 16.626], [-0.168, 6.656, 22.5], [7.891, 3.154, 22.554], [3.784, 8.402, 22.13], [6.448, 6.653, 21.031], [3.828, 1.838, 13.866], [-0.216, 4.909, 20.542], [3.144, 9.709, 11.207], [7.559, 1.403, 20.743], [6.389, 6.283, 18.774], [3.764, 3.043, 18.514], [8.203, 1.872, 14.846], [1.199, 3.153, 21.026], [5.7, 9.448, 16.998], [7.89, 6.652, 22.556], [5.08, -0.345, 22.504], [7.56, 4.904, 20.742], [2.068, 9.231, 12.65], [4.11, 1.039, 18.65], [7.562, 8.402, 20.743], [5.08, 3.155, 22.506], [3.783, 4.902, 22.132], [10.024, 1.302, 15.794], [3.765, 9.579, 18.125], [3.784, 1.402, 22.132], [7.579, 1.444, 18.282], [6.056, 5.419, 14.21], [-0.215, 8.407, 20.543], [5.033, 4.908, 20.548], [1.088, 7.063, 18.893], [-0.169, 3.154, 22.498], [2.639, 3.154, 22.554], [1.51, 10.129, 15.268], [6.741, 1.103, 13.771], [0.254, 1.362, 17.961], [6.424, 3.04, 18.971], [6.448, -0.348, 21.032], [4.707, 9.499, 15.113], [4.87, 7.643, 16.778], [9.081, 2.871, 18.027], [2.639, -0.347, 22.554], [5.22, 1.565, 12.657], [-0.216, 1.408, 20.541], [2.312, 8.403, 20.739], [6.136, 0.034, 18.846], [9.035, 4.903, 22.128], [6.448, 3.154, 21.031], [5.033, 1.408, 20.548], [2.346, 3.904, 17.144], [8.994, 6.573, 18.48], [2.638, 6.653, 22.553], [9.92, 8.633, 18.498], [2.311, 4.903, 20.741], [8.796, 7.441, 13.652], [3.356, 5.52, 18.013], [0.54, 9.084, 12.888], [-0.024, 0.182, 13.27], [3.825, 5.26, 13.886], [4.027, 7.962, 15.411], [7.117, 4.541, 13.344], [9.094, 0.092, 18.404], [9.764, 8.457, 12.053], [2.946, 7.608, 18.024], [3.122, 4.225, 15.449], [7.343, 0.946, 16.436], [3.322, 0.73, 15.47], [7.653, 6.005, 16.368], [0.33, 0.511, 14.762], [0.043, 8.493, 16.684], [4.071, 8.047, 10.635], [9.121, 2.316, 13.062]]}, "run_times": ["melt and quench of 2 cells with the learned potential PET-MAD, 64 runs (162 atoms): 2,107 to 5,176 s each on 4 vCPUs (AMD EPYC, Intel Xeon).", "r²SCAN relaxation, 128 runs (162 atoms): 114 to 849 s each on 16 vCPUs (AMD EPYC, Intel Xeon).", "HSE06 single point, 4 runs (162 atoms): 663 to 802 s each on 16 vCPUs (Intel Xeon)."]}